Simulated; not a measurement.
{"formula": "BaScCr2O8", "space_group": "P-3m1", "property": "magnetic moments under pressure", "method": {"name": "r²SCAN+U (U = 1 eV on Cr), from cells of slightly less and more volume with the shape and atoms relaxed, at 0 K", "program": "dft", "known_error": "In our tests of r²SCAN on three strongly magnetic metals, the net moment's fall with pressure was within 12% of the measured one in two of them, but three times too small in YFe₂, and in 29 crystals whose d ln m/d ln V was 1 or more, another meta-GGA found no magnetic order in half, and typically differed by a factor of two in the rest."}, "notes": ["The remaining notes are on the crystal's structure and ground state.", "r²SCAN+U can choose the wrong magnetic order, or give one to a crystal that really has none."], "caution": "Some of these results are doubtful; see the notes after them.", "values": {"log_moment_slope_with_log_volume": 0.29, "hydrostatic_bulk_modulus_GPa": 67.8}, "structure": {"cell": {"a": 5.515, "c": 7.306}, "sites": [["Ba", "1a", 0, 0, 0], ["Sc", "1b", 0, 0, 0.5], ["Cr", "2d", "1/3", "2/3", 0.2452], ["O", "2d", "1/3", "2/3", 0.0222], ["O", "6i", 0.1674, 0.8326, 0.3179]], "relaxed_in": "r²SCAN+U (U = 1 eV on Cr)", "starting_structure": "a calculated one from the Alexandria database"}, "ground_state": {"method": "r²SCAN+U", "program": "dft", "energy_above_hull_meV_per_atom": 70, "magnetic_order": "ferromagnetic", "kind_of_order_is_decided_in_this_method": false}, "notes_on_the_results": {"notes": ["With 2% less and more volume (steps of 0.02 in ln V), and the shape and atoms relaxed, in the same magnetic order, the pressure changes by +1.43 and −1.28 GPa, which is a bulk modulus of 67.8 GPa. Each 1% of volume changes a by 0.25% and c by 0.51%.", "The integral of the spin density's size, which is 0.12 μB per atom, changes by −0.58% when squeezed and by +0.57% when stretched, so d ln m/d ln V is 0.29. The net moment doesn't change.", "Its elastic constants didn't settle whether the structure is mechanically stable, and these results are for it with its symmetry kept.", "The remaining notes are on the crystal's structure and ground state.", "The magnetic order is undecided, since the lowest states are too close to rank with confidence.", "In its magnetic order, a distortion shifts atoms by up to 0.04 Å, which is averaged out in the structure that is given.", "The ground state's Fermi level lies about 0.3 eV above a gap of about 2.1 eV, with 1 electron between them for every 12 atoms.", "The crystal comes out as a metal with its U, which suits insulators: a U favours moments, and an order of charges or orbitals that would open a gap can be missed."]}, "run_times": {"this_property": ["r²SCAN+U relaxation in a fixed cell, 7 runs (12 atoms, 480 k-points, spin-polarised): from 45 s (1 step) to 2.0 min (5 steps) on 16 vCPUs (AMD EPYC), summing to 10 min."]}}